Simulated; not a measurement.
{"formula": "Ca5Ni3", "space_group": "I4/mcm", "property": "optical response and colour of a metal", "method": {"name": "r²SCAN", "program": "dft", "known_error": "In our tests on 21 metals, its reflectance near 633 nm missed the measured one by 4 percentage points in the median, but by 19 to 28 in copper, TiN and AuAl₂, and in an earlier test by 38 in VN."}, "notes": ["The spectrum is that of independent particles, without local fields or spin–orbit coupling. The free electrons' damping isn't calculated, but taken as 0.1 eV. The transitions between bands are smeared by 0.1 eV, and their lifetimes, which would smooth peaks and dips, are left out.", "A reflectance is a flat surface's at normal incidence, and the colour is that of its mirror reflection in daylight. They and ε are means over polarisations. The film is free-standing and has that mean ε, and the sunlight is AM1.5G. The sphere is far smaller than the wavelength, and a value for a range is a mean over photon energy. The dip is the lowest clear local minimum from 390 to 750 nm, and its place is only rough.", "The lowest plasmon is taken as the first energy at which ε₁ rises through zero with an ε₂ under 2, or under 5 if that zero is sharp. The strongest peak of energy loss can lie far higher. Over 8 eV ε₁ often grazes zero, so the plasmon can be many eV wide, and another zero could have counted. Its energy hasn't been tested against measurement."], "values": {"unscreened_plasma_energy_of_free_electrons_eV": 2.06, "least_unscreened_plasma_energy_over_polarisations_eV": 1.94, "polarisation_of_plasmon_and_onset": "along c", "lowest_plasmon_eV": 8.56, "interband_onset_eV": null, "reflectance_percent": {"450 nm": 53, "550 nm": 55, "633 nm": 59, "650 nm": 59}, "permittivity_at_633_nm": {"ε1": -6.2, "ε2": 15}, "dip_in_reflectance": {"wavelength_nm": 450, "reflectance_percent": 53}, "interband_ε2": {"0.5 eV": 65, "0.75 eV": 42, "1 eV": 30, "1.25 eV": 23, "1.5 eV": 21, "2 eV": 14, "3 eV": 8.2, "5 eV": 2.1}, "plasmonic_quality_−ε1/ε2_at_633_nm": 0.41, "colour_CIELAB": {"L*": 79, "a*": 1, "b*": 1, "C*": 2}, "sunlight_absorbed_by_an_opaque_piece_percent": 40, "daylight_through_a_10_nm_film_percent": 32, "width_of_hyperbolic_range_eV": 0.0, "absorption_of_a_small_sphere_in_water_um2_per_um3": {"400 to 700 nm": 24, "700 to 1350 nm": 6.5}, "mean_interband_ε2_from_800_to_2500_nm": 33}, "structure": {"cell": {"a": 7.405, "c": 14.381}, "sites": [["Ca", "4c", 0, 0, 0], ["Ca", "16l", 0.1749, 0.6749, 0.1418], ["Ni", "4a", 0, 0, 0.25], ["Ni", "8h", 0.3916, 0.8916, 0]], "relaxed_in": "r²SCAN", "starting_structure": "a calculated one, made by putting other elements into a structure from the Materials Project or the Crystallography Open Database and relaxing it with the learned potential PET-OMat"}, "ground_state": {"method": "r²SCAN", "program": "dft", "energy_above_hull_meV_per_atom": 93, "magnetic_order": "none"}, "notes_on_the_results": {"notes": ["The free electrons' plasma energy is 2.06 eV (1.9 across c and 2.3 along c). The plasmon is given for light polarised along c, where the crystal conducts best. That polarisation's ε₁ first rises through zero at 0.84 eV, but with an ε₂ of 27 that is too damped to count as a plasmon. The lowest zero that is sharp, or has little loss, is the plasmon at 8.56 eV.", "Up to 8 eV, the mean ε₂ of the transitions between bands has a local peak of 2.2 at 6.0 eV. For light polarised along c, the ε₂ of the transitions between bands is already over 1 at 0.3 eV, the lowest energy that is looked at, so no onset is given. A clear window, in which it stays under 1 just above the plasmon, is looked for only where the plasmon lies under 5 eV.", "At 633 nm, depending on the polarisation, it reflects 59% across c and 57% along c, a contrast of 2 points.", "Between 0.5 and 5 eV, a small sphere of it in water absorbs with its most prominent peak at 4.43 eV, where its cross-section for each volume is 181 μm² per μm³ and ε is −2.8 + 2.2i for the polarisation that absorbs most. The sphere's plasmon needs ε₁ near −3.5 and a small ε₂.", "From 0.85 eV to 1.11 eV, ε₁ is negative for one polarisation and positive for another. But to count as hyperbolic it has to be larger in size than ε₂ in both, and no such range is 0.05 eV wide. Within that stretch it comes nearest at 0.96 eV, where ε is −15 + 33i across c and 2.8 + 29i along c."]}, "run_times": {"this_property": ["r²SCAN single point with independent-particle optics (16 atoms, 147 k-points, 294 bands, k·p interpolation between the k-points): 3.7 min on 4 vCPUs (AMD EPYC)."]}}